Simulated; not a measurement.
{"step": "Ti(NH3)F3* → Ti(NH2)(HF)F2*", "face": "TiN(100)", "about": "Part of a network of reactions for the thermal atomic layer deposition of TiN on itself. The slab was cut from the crystal at rev-vdW-DF2's lattice (a = 4.230 Å), and is 6.4 Å thick, with its lowest 50% of atoms held and N and Ti outermost. In rev-vdW-DF2 it had the lowest surface energy of 6 endings with the film's own formula, of 6 low-index faces that aren't polar, each in its smallest cell. In rev-vdW-DF2's tests of this slab with Cl, CO and an adatom, a finer k-mesh than the energies' moved an energy of adsorption by up to 0.03 eV (1.4%), a wider cell (where the site was the same) by 0.010 eV (0.5%), and more held layers by 0.12 eV (6.2%), where the percentages are of those energies' mean size. Its low work function can bring the program's warning of density in the vacuum, but 7.5 Å more vacuum moved the energies of NH₃, NH₂ and Br by under 0.001 eV (0.1% of their binding). Vibrations are taken on a rigid slab, so by the reduced mass the stretch of a bond to one of its N, other than H's, can be a quarter or more too low.", "method": "Plane-wave PAW DFT in our DFT code. rev-vdW-DF2 made the structures and vibrations, from starts that learned potentials proposed, and r²SCAN+rVV10, optB88-vdW and RPBE are single points on those structures. optB88-vdW is close kin to rev-vdW-DF2, so their agreement shows little, and RPBE has no dispersion, so it binds large fragments too weakly. A star marks what is adsorbed. Each fragment is alone in its cell on a clean face, where a film that grows is crowded and rough. Energies are electronic, with no zero-point energy unless they say so. The slab is Ti48N48, with its lowest 48 atoms held, in a cell of 1.07 nm² by 25 Å, with a dipole correction. Its k-mesh is 2×2 shifted for structures and 3×3 for energies, which are extrapolated from a Gaussian smearing of 0.2 eV. Each energy had a search for lower electronic states. rev-vdW-DF2's also tested for a magnet, and the other methods have spin only where it found one. Wavenumbers are with the slab held still, so by the reduced mass the stretch of a bond to one of its atoms is too low, by up to about half where that atom is much the lighter. Reactants and products are each at their lowest found, and apart, from runs that aren't among those timed here. Atoms count as bonded within 1.22 times the sum of their covalent radii plus 0.1 Å, and hollows of different stacking aren't told apart.", "search": "The learned potential PET-MAD began 36 scans and 80 guesses with the bonds half made, and refined the lowest, which it also tried at 24 other places. Another learned potential climbed from 32 copies of the lowest tops. DFT tried 1 of the lowest paths, and a lower one may exist. Moves between sites and conformers are taken to be faster than the step. One calculator jumped between all these structures, which is the likely cause of any warning on its trajectory's energy.", "known_errors": ["Against 15 barriers of small molecules on Ru, Rh, Ir and NiAl, derived from measurements (three are those of functionals that match molecular beams, one of them RPBE), the mean absolute error was 0.41 eV (46% of the mean size) in rev-vdW-DF2, 0.50 (55%) in r²SCAN+rVV10, 0.35 (39%) in optB88-vdW and 0.16 (18%) in RPBE. On average rev-vdW-DF2 put the 7 from the gas 0.56 eV (77%) too low, the 5 splittings on the surface 0.29 eV (31%) too low and the 3 recombinations 0.28 eV (22%) too high. In rev-vdW-DF2, 29 differences between them of over 0.2 eV (0.87 on average) were 58% off, and 86% had the right sign. So rev-vdW-DF2 missed our pass mark (0.2 eV and 25%, with differences under 50% off and 85% right in sign). RPBE met it. Trends between faces are barely tested. No measured case had a halogen, a precursor or a large ligand, or was on Mo or a silicide.", "In all 26 whole reactions that were checked against tabulated enthalpies (of metal halides, carbonyls and RuO₄), all four methods put the way from the gaseous precursor to the film too far uphill, by a mean 1.6 to 1.9 eV a molecule (47% to 57% of the mean size). Their spread doesn't show this error, and how it's shared among the steps is unknown.", "A random 162 steps were searched again on PET-MAD alone, about three times as hard and from another seed. In rev-vdW-DF2 its top was over 0.1 eV lower (about 14% of a typical barrier) in 24, and that much higher in 11. Only 10 of the lower ones were converged saddles that lead to the products, and those were at most 0.5 eV lower.", "As a test of the program alone, VASP made r²SCAN+rVV10 single points on the same structures for 1099 steps of smaller fragments without spin. Its barriers differed from our DFT code's by a mean 0.004 eV (0.6% of their mean size), and by at most 0.03."], "outcome": "On the lowest proposed path DFT found no saddle, and its products relaxed straight back to the reactants. The path may rise further, so the barrier is a lower bound for it. The top is no stationary point: DFT relaxed it with its reacting coordinates held where PET-MAD's path was highest, and with springs on any other bond within the adsorbate that was about to part.", "top_above_the_reactants_eV": {"rev-vdW-DF2": 1.54, "r²SCAN+rVV10": 1.45, "optB88-vdW": 1.58, "RPBE": 1.49, "range": "0.13 eV, 9% of their mean size (0.13 eV without RPBE)"}, "reaction_energy_eV": {"rev-vdW-DF2": 1.37, "r²SCAN+rVV10": 1.44, "optB88-vdW": 1.41, "RPBE": 1.44, "range": "0.07 eV, 5% of their mean size (0.07 eV without RPBE)", "signs": "agree"}, "rates": {"about": "By transition-state theory, at kT/h over the highest in free energy of the top and the two sides, with no tunnelling, diffusion or count of equivalent paths. Where two fragments meet, a constant is per site, and is to be multiplied by both coverages. The adsorbate's atoms vibrate harmonically on a rigid slab, with imaginary modes and those under 50 cm⁻¹ raised to that, which understates the entropy of what is loosely bound.", "°C": [200, 300, 400], "forward": {"rev-vdW-DF2_zero_point_change_to_the_top_eV": -0.12, "rev-vdW-DF2_prefactor_over_the_top_at_300_°C_per_s": "3.3e+12", "log10_rate_constant_per_s": {"rev-vdW-DF2": [-2.6, 0.1, 1.9], "r²SCAN+rVV10": [-1.7, 0.9, 2.6], "optB88-vdW": [-3.1, -0.3, 1.6], "RPBE": [-2.1, 0.5, 2.3], "range": [1.4, 1.2, 1.0], "range_without_RPBE": [1.4, 1.2, 1.0]}}, "backward": {"rev-vdW-DF2_zero_point_change_to_the_top_eV": -0.04, "rev-vdW-DF2_prefactor_over_the_top_at_300_°C_per_s": "5.1e+12", "log10_rate_constant_per_s": {"rev-vdW-DF2": [11.3, 11.6, 11.7], "r²SCAN+rVV10": [13.0, 13.0, 13.0], "optB88-vdW": [11.3, 11.6, 11.7], "RPBE": [12.6, 12.6, 12.6], "range": [1.7, 1.4, 1.3], "range_without_RPBE": [1.7, 1.4, 1.3]}}}, "in_rev-vdW-DF2": {"apart": {"Ti(NH3)F3*": "Ti to 1 N and 4 Ti; F to 1 Ti (×3)", "Ti(NH2)(HF)F2*": "Ti to 1 N and 4 Ti; F to 1 Ti (×2); N to 1 Ti"}, "along_the_path": {"before": {"eV_against_the_top_on_the_structures_mesh": -1.51, "parting_N5–H7_Å": 1.03, "forming_F2–H7_Å": 4.39, "bonded": "Ti to 1 N and 4 Ti; F to 1 Ti (×3)"}, "top": {"eV_against_the_top_on_the_structures_mesh": 0.0, "parting_N5–H7_Å": 1.44, "forming_F2–H7_Å": 1.07, "bonded": "Ti to 1 N and 4 Ti; F to 1 Ti (×2); N to 1 Ti"}}, "at_the_top": {"bonds_to_the_slab_Å": {"Ti1–N(s)": [1.94], "Ti1–Ti(s)": [2.81, 2.94, 2.99, 3.14], "F3–Ti(s)": [2.11], "F4–Ti(s)": [2.14], "N5–Ti(s)": [2.33]}, "own_bonds_Å": {"Ti1–F2": 2.17, "Ti1–F3": 1.96, "Ti1–F4": 1.92, "Ti1–N5": 2.2, "N5–H6": 1.03, "Ti1–H7": 2.1, "F2–H7": 1.07, "N5–H8": 1.02}, "bader_charge_e": -0.39, "bader_charges_e": {"Ti1": 1.77, "F2": -0.73, "F3": -0.75, "F4": -0.74, "N5": -1.25, "H6": 0.35, "H7": 0.61, "H8": 0.35}, "work_function_eV": {"clean": 3.17, "with_it": 3.96}, "d_band_centre_of_the_bonded_atoms_when_clean_eV": 0.79, "moment_of_the_cell_μB": 0.91, "largest_move_of_a_slab_atom_Å": 0.14, "wavenumbers_cm-1": "248i 60 79 96 136 145 150 162 235 281 289 361 432 439 449 518 591 686 1009 1220 1471 1877 3341 3433", "structure_Å": "Ti1 0.00 0.00 1.93; F2 -0.10 0.46 4.05; F3 1.94 0.22 2.05; F4 -1.82 -0.60 2.06; N5 -0.22 2.16 2.29; H6 0.58 2.79 2.40; H7 -0.17 1.38 3.50; H8 -1.08 2.70 2.44; Ti(s) -2.07 -0.60 -0.06; Ti(s) 0.51 -2.32 -0.12; Ti(s) -0.34 1.98 -0.03; Ti(s) 2.23 0.26 -0.04; N(s) 0.08 -0.18 0.00"}}, "run_times": ["a search for a fragment's poses with the learned potential PET-MAD (104 atoms): 821 s on 16 vCPUs (Intel Xeon).", "a search for a step's saddles with the learned potential PET-MAD (104 atoms): 3,805 s on 16 vCPUs (AMD EPYC).", "rev-vdW-DF2 search for a saddle and its ends in our DFT code, with the learned potential PET-MAD choosing the steps (104 atoms): 2,801 s on 16 vCPUs (AMD EPYC).", "rev-vdW-DF2 relaxation of a slab in our DFT code (96 atoms): 72 s on 16 vCPUs (Intel Xeon).", "rev-vdW-DF2 single point on a slab in our DFT code, with a search for lower electronic states, 2 runs (96 atoms): 53 to 339 s each on 16 vCPUs (AMD EPYC, Intel Xeon).", "r²SCAN+rVV10 single point on a slab in our DFT code, with a search for lower electronic states (96 atoms): 141 s on 16 vCPUs (AMD EPYC).", "optB88-vdW single point on a slab in our DFT code, with a search for lower electronic states (96 atoms): 53 s on 16 vCPUs (AMD EPYC).", "RPBE single point on a slab in our DFT code, with a search for lower electronic states (96 atoms): 125 s on 16 vCPUs (Intel Xeon).", "searches for saddles and their ends with a learned potential, and not DFT (104 atoms): 47 s on one shared H100.", "rev-vdW-DF2 single point on a slab in our DFT code, with a search for lower electronic states (104 atoms): 167 s on 32 vCPUs (AMD EPYC).", "r²SCAN+rVV10 single point on a slab in our DFT code, with a search for lower electronic states (104 atoms): 395 s on 32 vCPUs (Intel Xeon).", "optB88-vdW single point on a slab in our DFT code, with a search for lower electronic states (104 atoms): 233 s on 32 vCPUs (AMD EPYC).", "RPBE single point on a slab in our DFT code, with a search for lower electronic states (104 atoms): 202 s on 32 vCPUs (Intel Xeon).", "rev-vdW-DF2 force constants of an adsorbate by finite differences in our DFT code, 2 runs (104 atoms): 1,189 to 1,523 s each on 16 vCPUs (Intel Xeon)."]}